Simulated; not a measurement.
{"film": "amorphous In–Ga–Zn oxide (In:Ga:Zn = 2:1:1)", "defect": "an oxygen vacancy", "method": "Plane-wave PAW DFT in VASP 6.6.1, with the potentials In_d, Ga_d_GW, Zn, O and H, at 450 eV, in a periodic amorphous cell of about 72 metal atoms, made self-consistent at the one k-point (¼, ¼, ¼). Each run begins with a rough one in PBEsol, which in a charged cell gives a BRMIX warning, as it starts from neutral atoms. Every run is a single point at a structure that r²SCAN relaxed in our DFT code, in a cell that a learned potential had quenched. A defect's structure is a minimum from a search about one site. It needn't be the lowest there, nor its charge the stable one. The cell has one defect for about 100 O, and a uniform background cancels any charge. Its O are matched to the perfect film's by the least movement, which also names any vacant site, and a distance from the defect is from the nearest of that site and its H. r²SCAN and LAK are meta-GGAs, and HSE06 is a screened hybrid. A hyperfine coupling, as ESR or ENDOR sees it, is between the cell's one unpaired electron and a nucleus, with the atoms at rest, scalar relativity and no spin–orbit coupling. It has an isotropic (Fermi contact) part and a dipolar one, and its principal values include both. The core's polarisation is included for O, and left out for the metals. The nuclear g-factors are 5.586 for ¹H, −0.758 for ¹⁷O, 1.231 for ¹¹⁵In, 1.344 for ⁶⁹Ga and 0.350 for ⁶⁷Zn, from PySCF's table. An atom's spin is that within its own sphere, so the atoms' spins add up to less than one, and H's small sphere holds only about 37% of a neutral H atom's. The spread is the share of the atoms over which the spin lies, by the participation ratio of their spins' sizes. The pattern's standard deviation is that in field of all the ESR lines together, resolved splittings included, from the couplings of all the cell's In, Ga and H, taken as those isotopes, over all directions, at a g of 2 and in a much greater field. It isn't one line's width, and where one nucleus gives most of it, ESR may see separate lines. In, Ga and Zn count as bonded to O within 2.65, 2.35 and 2.5 Å, and to H within 2.45, 2.2 and 2.25, and H to O within 1.3.", "film's_making": "The film is modelled by 8 cubic, periodic and stoichiometric cells of 171 atoms, with no surface and no hydrogen of their own. A learned potential cooled each from a melt, at 10 K/ps from 1,900 to 700 K, at no pressure. r²SCAN relaxed the cells to zero pressure, though a cube keeps a shear stress of about 1 GPa, and aged them: it put a vacancy (neutral, and +2) or a proton at each O, or a hydride beside each metal atom, relaxed, undid that and relaxed again, and kept any form that was over 0.04 eV lower with no O–O or metal–metal bond. A wider search can still find lower ones. A sputtered or ALD film isn't made so, and its structure may differ.", "known_errors": "Such a form is almost never the stable one, and many sites have none. Of about 2,100, 99% lay over the mean of the two neighbouring charges in HSE06, and a neutral H atom by 1.7 to 3.2 eV. In eight small radicals in r²SCAN, each element's largest principal values were on average within 3% of those of PySCF with all electrons. In another, whose spin lies in a p orbital of O, r²SCAN's isotropic part there was 50% too large, and HSE06's 4%. At a Zn with spin in its d shell, the core's term that is left out can exceed the isotropic coupling. In six defects' cells in r²SCAN, four k-points moved the largest isotropic coupling by at most 3%, though in three the gap closed, so a larger cell, which wasn't tried, might not hold the electron so. LAK's and HSE06's values are at r²SCAN's structure, and would differ at their own. No second code has repeated a film.", "lab_check": "Against the largest principal values at ten nuclei, of interstitial Zn in ZnSe, H in CaF₂, muonium in MgO and the radicals ZnH, GaO and InO, HSE06's median miss was 5%, with eight within 30%, which passes our bars of 15% and three quarters. r²SCAN's was 5%, and LAK's 6%. But the only Ga and In among them, in GaO and InO, were 46 and 68% too small in HSE06, 30 and 44% in r²SCAN, and 10 and 12% in LAK. We found no measured coupling of a vacancy, or in a film.", "series": "Hyperfine couplings: oxygen vacancies in amorphous In–Ga–Zn oxide (In:Ga:Zn = 2:1:1)", "cell": {"name": "cell 7, site 149", "atoms_with_no_defect": "In36 Ga18 Zn18 O99", "side_Å": 13.11, "film's_density_g/cm³": 6.1}, "charge": "+1", "metals_about_the_vacant_site_in_the_perfect_film": "In3Zn", "atoms_within_4_Å_of_the_defect_or_described_below,_by_their_numbers_in_this_cell,_xyz_in_Å": "the vacant site: 0.00 0.00 0.00; In 33: -0.12 1.19 -0.76; O 120: -1.87 1.43 0.38; O 161: 1.31 -1.98 -0.45; In 28: -0.43 -1.82 -1.64; O 76: 1.82 1.71 -0.03; In 21: 2.55 -0.24 0.07; Zn 67: -1.69 0.22 1.99; O 108: 0.52 -0.14 -2.62; O 160: -0.09 0.33 2.91; O 92: -2.42 -1.01 -1.42; O 80: -2.70 -1.36 1.59; O 78: 0.08 2.84 -1.93; O 148: 2.71 -1.11 1.94; Zn 71: 1.12 -1.09 3.24; In 32: -3.40 0.86 -0.91; Zn 57: -1.39 -2.78 2.16; O 84: 0.43 -2.82 2.63; O 134: 3.54 -0.70 -1.65; In 18: 2.58 -0.32 -3.52; In 15: -2.88 3.05 1.57", "about_this_form": ["In r²SCAN this form's highest filled level lies over the conduction edge or within 0.6 eV of it, so in a larger cell the band may take its electrons."], "electrons": "one more than O²⁻, OH⁻, H⁻ and H₂ need", "spin's_spread": {"r²SCAN": 0.073, "LAK": 0.063, "HSE06": 0.052}, "atom_with_the_most_spin_in_its_sphere": {"r²SCAN": "In 33", "LAK": "In 33", "HSE06": "In 33"}, "nuclei,_which_are_any_H_and_the_atoms_with_the_most_spin_or_contact_density": [{"nucleus": "¹¹⁵In of atom 33", "neighbours": "O at 2.03, 2.11, 2.13 and 2.38 Å; nearest metal In at 3.14 Å", "from_the_defect_Å": 1.42, "in_the_perfect_film": "O at 2.10, 2.11, 2.22, 2.27, 2.34 and 2.38 Å; nearest metal Zn at 2.89 Å", "moved_from_there_Å": 1.65, "spin_in_s,_p_and_d": {"r²SCAN": "0.119 0.047 0.001", "LAK": "0.131 0.056 -0.003", "HSE06": "0.146 0.049 0.003"}, "isotropic_coupling_MHz": {"r²SCAN": 3812, "LAK": 4048, "HSE06": 4246}, "principal_values_MHz": {"r²SCAN": [3762, 3764, 3909], "LAK": [3987, 3992, 4165], "HSE06": [4189, 4193, 4356]}}, {"nucleus": "¹⁷O of atom 120", "neighbours_(and_how_many_O_each_metal_has)": "Zn at 2.02 Å (4 O), In at 2.08 Å (4 O), In at 2.11 Å (4 O), In at 2.25 Å (6 O)", "from_the_defect_Å": 2.39, "in_the_perfect_film": "In at 2.04 Å (4 O), Zn at 2.07 Å (4 O), In at 2.10 Å (6 O), In at 2.11 Å (6 O)", "moved_from_there_Å": 0.19, "spin_in_s,_p_and_d": {"r²SCAN": "0.010 0.048 0.000", "LAK": "0.010 0.055 0.000", "HSE06": "0.012 0.050 0.000"}, "isotropic_coupling_MHz": {"r²SCAN": -93, "LAK": -96, "HSE06": -106}, "principal_values_MHz": {"r²SCAN": [-84, -84, -112], "LAK": [-86, -86, -115], "HSE06": [-95, -96, -128]}}, {"nucleus": "¹⁷O of atom 108", "neighbours_(and_how_many_O_each_metal_has)": "Ga at 1.93 Å (4 O), In at 2.16 Å (5 O), In at 2.25 Å (6 O), In at 2.38 Å (4 O)", "from_the_defect_Å": 2.67, "in_the_perfect_film": "Ga at 1.85 Å (4 O), In at 2.09 Å (6 O), In at 2.09 Å (5 O)", "moved_from_there_Å": 0.34, "spin_in_s,_p_and_d": {"r²SCAN": "0.011 0.041 0.000", "LAK": "0.012 0.045 0.000", "HSE06": "0.013 0.043 0.000"}, "isotropic_coupling_MHz": {"r²SCAN": -106, "LAK": -110, "HSE06": -122}, "principal_values_MHz": {"r²SCAN": [-97, -98, -122], "LAK": [-102, -102, -126], "HSE06": [-112, -113, -140]}}, {"nucleus": "¹¹⁵In of atom 28", "neighbours": "O at 2.03, 2.12, 2.15, 2.16 and 2.47 Å; nearest metal Ga at 3.10 Å", "from_the_defect_Å": 2.49, "in_the_perfect_film": "O at 2.09, 2.11, 2.12, 2.14 and 2.16 Å; nearest metal In at 3.14 Å", "moved_from_there_Å": 0.32, "spin_in_s,_p_and_d": {"r²SCAN": "0.014 0.004 0.002", "LAK": "0.014 0.003 0.002", "HSE06": "0.017 0.005 0.002"}, "isotropic_coupling_MHz": {"r²SCAN": 453, "LAK": 394, "HSE06": 488}, "principal_values_MHz": {"r²SCAN": [445, 446, 469], "LAK": [384, 385, 413], "HSE06": [478, 479, 507]}}, {"nucleus": "¹¹⁵In of atom 15", "neighbours": "O at 2.07, 2.09, 2.15, 2.25, 2.40 and 2.47 Å; nearest metal Zn at 3.03 Å", "from_the_defect_Å": 4.48, "in_the_perfect_film": "O at 2.05, 2.10, 2.22, 2.28, 2.29 and 2.31 Å; nearest metal Zn at 2.97 Å", "moved_from_there_Å": 0.2, "spin_in_s,_p_and_d": {"r²SCAN": "0.006 0.003 0.001", "LAK": "0.006 0.003 0.001", "HSE06": "0.006 0.003 0.001"}, "isotropic_coupling_MHz": {"r²SCAN": 178, "LAK": 151, "HSE06": 169}, "principal_values_MHz": {"r²SCAN": [174, 175, 186], "LAK": [147, 147, 159], "HSE06": [165, 165, 178]}}, {"nucleus": "¹¹⁵In of atom 18", "neighbours": "O at 2.10, 2.14, 2.17, 2.25, 2.25 and 2.33 Å; nearest metal Ga at 3.07 Å", "from_the_defect_Å": 4.38, "in_the_perfect_film": "O at 2.09, 2.09, 2.12, 2.21, 2.25 and 2.60 Å; nearest metal Ga at 3.12 Å", "moved_from_there_Å": 0.05, "spin_in_s,_p_and_d": {"r²SCAN": "0.006 0.002 0.000", "LAK": "0.006 0.002 0.000", "HSE06": "0.007 0.002 0.000"}, "isotropic_coupling_MHz": {"r²SCAN": 200, "LAK": 166, "HSE06": 189}, "principal_values_MHz": {"r²SCAN": [197, 197, 204], "LAK": [163, 163, 171], "HSE06": [186, 186, 195]}}], "ESR_pattern's_standard_deviation_mT": {"whole": {"r²SCAN": 396.7, "LAK": 419.1, "HSE06": 440.6}, "without_the_nucleus_that_adds_most": {"r²SCAN": 65.8, "LAK": 55.0, "HSE06": 65.2}}, "run_times": ["r²SCAN single point with spin, and hyperfine couplings, in VASP (170 atoms): 1,760 s on 16 vCPUs (Intel Xeon).", "LAK single point with spin, and hyperfine couplings, in VASP (170 atoms): 1,795 s on 16 vCPUs (AMD EPYC).", "HSE06 single point with spin, and hyperfine couplings, in VASP (170 atoms): 5,188 s on 32 vCPUs (Intel Xeon)."]}